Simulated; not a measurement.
{"material": "amorphous SiO₂/largely crystalline HfO₂ with an oxide layer of 75% Ga and 25% Sc", "family": "dipole layers between amorphous silica and largely crystalline hafnia", "design": {"dopant": "Sc", "codopant": "Ga", "share": 75}, "added_cations_1e14_per_cm2": {"Ga": 5.44, "Sc": 1.81}, "method": "Learned potentials made this structure. NEP89 quenched the two films, and PET-MAD relaxed them, and then, with every mass set to 25 u, melted the middle of the stack at 5000 K, held it at 3200 K for 4.5 ps, cooled it to 1400 K in 9 ps and then to 100 K, and relaxed it. r²SCAN at 500 eV (PAW, Γ point, dipole correction) then relaxed it for up to 12 steps, towards 0.12 eV/Å. Atoms tagged 0 stayed where the potentials put them, and those tagged 2 moved as one body. The undoped stacks' and crystalline oxides' values were calculated beforehand in the DFT code, with the same PAW files. A threshold shift is the vacuum step of a blank, which is the same stack with a layer of HfO₂, less this stack's.", "check_against_measurements": "This method missed its check: for six elements, differences between mean shifts were 0.32 V off, where 0.25 was allowed and predicting no change gives 0.44. That supports a large change's direction, and not its size. The other quantities are unchecked. No measured shift was compared for Ga. Measured with Sc alone, in other stacks: −0.05 V for a whole film of its oxide, with fixed charge taken out (Adachi et al., ECS Transactions 11(4), 157, 2007).", "limits": "There is no silicon channel, gate metal or fixed charge, and the layer was put at the interface by hand. The potentials have no explicit long-range electrostatics. PET-MAD's energies favour large dipoles more than r²SCAN's do, so it probably exaggerates differences between layers. The slab's free faces can set its gap. The melt's height is fixed by an assumed volume for each oxide, which the added thickness mostly repeats.", "note": "This is one small glass. Its step scatters from glass to glass by 0.6 to 1.2 V, depending on the layer, so only the mean of many is a prediction. A state's shares are as the DFT code divides it among the atoms, and another division would give other shares.", "zero_of_the_shifts": "The blank only adds HfO₂ to HfO₂, which should shift nothing, yet its vacuum step lies 0.26 ± 0.05 V from that of the stack with no layer, for an unknown cause. So the zero of these shifts is unsure by about that much, and those from the blank were mostly more negative than the measured ones.", "threshold_shift_of_all_cells_V": {"mean": 0.043, "standard_error": 0.068, "cells": 127, "mean_from_the_stack_with_no_layer": 0.308}, "r2SCAN": {"vacuum_step_hafnia_less_silica_eV": -1.475, "slab_gap_eV": 3.303, "highest_filled_state_shares": {"Si": 0.0, "O": 0.94, "Hf": 0.06, "Ga": 0.0, "Sc": 0.0}, "lowest_empty_state_shares": {"Si": 0.0, "O": 0.44, "Hf": 0.56, "Ga": 0.0, "Sc": 0.0}, "threshold_shift_V": 0.315, "largest_force_left_eV_per_angstrom": 0.099, "dopants": {"Ga": {"effective_coordination_number": 4.05, "oxygen_bond_angstrom": 1.847, "share_of_its_oxygens_on_Si": 0.41, "share_of_its_oxygens_on_Hf": 0.59}, "Sc": {"effective_coordination_number": 5.24, "oxygen_bond_angstrom": 2.091, "share_of_its_oxygens_on_Si": 0.36, "share_of_its_oxygens_on_Hf": 0.91}}, "Si_O_Si_bridges": 41, "oxygens_on_one_Si": 14, "O_O_bonds": 0}, "structure_from_the_learned_potentials": {"cell_angstrom": [10.5, 10.5, 29.0], "elements": "Si Si O O Si O Si O Si Si O O O O O O Si O O Si O O Si O O O O O Si O O O O Si O O Si Si O O Si O Si Si O O Si Si O O O O O O Si O O O O O O O Si O O Si O Si Si O O Si O O O O O O Hf O Hf O O O Hf O O O O O O O Hf O O Hf O O O Hf O Hf Hf Hf Hf O Hf O Hf Hf O Hf O O O O O Hf O O Hf Hf O O Hf Hf O O O O O O O O O Hf Hf O O O Hf O Hf Hf O O O Ga O O Ga O Ga Ga Sc Sc O Ga O Ga O O O O", "tags": "01010000111000011101111001001111111001100001110001010110001110011110111022211112211121111122122211112122122121122121211221212111121112221121111211111111111111111111", "positions_angstrom": [[4.026, 0.804, 6.198], [6.975, 3.113, 14.376], [7.85, 9.579, 5.352], [7.959, 6.796, 9.882], [6.425, 9.243, 6.11], [7.815, 1.216, 8.566], [9.622, 6.257, 6.028], [5.628, 2.714, 8.846], [4.837, 7.984, 10.815], [2.981, 2.414, 10.85], [1.539, 5.598, 12.135], [0.784, 2.546, 5.507], [5.471, 4.987, 5.559], [0.204, 5.222, 5.327], [9.85, 6.064, 7.646], [5.551, 7.685, 9.394], [6.961, 2.122, 9.608], [1.806, 9.762, 9.421], [6.724, 6.075, 7.62], [6.536, 6.434, 9.17], [10.132, 4.343, 9.53], [3.606, 3.81, 10.31], [9.241, 3.901, 10.782], [9.876, 7.841, 5.68], [8.093, 5.905, 5.518], [0.431, 9.551, 15.195], [2.8, 4.302, 5.447], [1.184, 4.244, 7.52], [6.428, 5.772, 15.232], [6.508, 1.053, 10.735], [1.449, 6.213, 9.488], [2.263, 1.827, 9.522], [5.739, 10.413, 12.962], [4.753, 4.058, 9.154], [5.743, 5.16, 9.784], [3.598, 0.368, 7.732], [8.024, 10.09, 8.476], [2.024, 6.611, 10.992], [5.778, 7.728, 12.08], [4.524, 2.376, 6.042], [1.084, 0.961, 5.811], [5.212, 10.276, 5.726], [9.383, 9.387, 5.922], [8.625, 8.12, 10.574], [9.945, 2.647, 11.508], [4.168, 1.544, 11.497], [1.238, 4.073, 5.908], [2.177, 0.593, 8.52], [4.113, 4.438, 7.699], [0.213, 1.43, 13.863], [6.049, 7.687, 5.711], [3.598, 6.926, 10.864], [2.629, 0.649, 5.33], [7.97, 9.463, 9.939], [5.249, 0.37, 11.463], [6.734, 9.429, 7.712], [9.28, 9.691, 7.527], [1.032, 0.646, 7.398], [7.806, 3.369, 10.191], [1.929, 2.299, 12.084], [1.611, 8.153, 11.646], [10.432, 10.447, 5.229], [4.257, 4.004, 6.142], [10.172, 8.312, 10.096], [1.537, 0.735, 17.284], [0.875, 9.246, 10.636], [9.161, 5.066, 11.932], [0.467, 5.274, 8.54], [1.232, 0.935, 12.639], [8.503, 8.254, 12.166], [0.449, 0.03, 11.53], [6.55, 6.152, 6.025], [5.417, 9.76, 22.959], [7.883, 8.34, 21.616], [2.867, 9.883, 23.072], [9.837, 3.127, 18.585], [3.124, 4.694, 17.426], [0.104, 1.3, 20.998], [1.836, 8.591, 14.211], [10.39, 9.911, 23.115], [9.719, 1.336, 22.762], [4.521, 9.594, 10.764], [0.1, 8.229, 21.045], [3.971, 9.794, 18.276], [9.486, 4.674, 22.629], [0.388, 5.249, 17.167], [7.639, 9.129, 14.59], [4.766, 3.142, 18.445], [7.698, 3.087, 15.884], [0.148, 4.682, 20.976], [2.978, 6.541, 23.0], [7.907, 4.488, 21.445], [5.939, 2.371, 16.97], [0.482, 3.0, 22.909], [8.352, 6.366, 23.09], [6.638, 9.945, 21.389], [6.282, 0.414, 16.338], [2.705, 7.188, 15.65], [1.153, 8.312, 17.513], [2.042, 6.39, 17.381], [5.446, 1.284, 21.153], [5.124, 8.394, 18.891], [4.122, 8.223, 22.51], [1.812, 2.996, 21.383], [7.742, 0.019, 17.684], [2.635, 8.25, 21.096], [1.523, 9.946, 21.466], [7.865, 6.516, 15.566], [4.174, 1.036, 22.763], [0.117, 1.314, 18.821], [8.962, 6.842, 19.322], [9.544, 8.015, 22.667], [0.292, 6.426, 22.971], [3.743, 6.845, 18.563], [2.712, 4.788, 21.156], [6.724, 9.638, 19.258], [5.699, 1.727, 23.771], [4.856, 5.107, 18.724], [0.21, 7.204, 14.082], [8.569, 2.946, 23.471], [6.848, 6.315, 21.573], [10.02, 5.11, 19.049], [7.958, 0.856, 22.041], [3.992, 1.656, 16.424], [4.241, 4.924, 22.664], [2.698, 2.716, 17.435], [5.326, 8.253, 20.903], [1.252, 9.956, 19.468], [1.089, 6.483, 19.328], [3.398, 3.0, 22.834], [9.313, 10.248, 19.094], [6.377, 6.49, 19.254], [5.235, 5.027, 20.875], [5.47, 6.752, 22.947], [2.652, 1.132, 21.242], [1.605, 6.45, 21.402], [9.632, 3.619, 16.462], [3.734, 9.353, 15.066], [5.93, 4.279, 23.451], [2.255, 10.408, 13.354], [10.205, 8.441, 18.94], [1.796, 2.59, 19.262], [7.611, 6.734, 17.636], [6.759, 2.793, 22.531], [1.019, 2.799, 16.207], [5.893, 7.992, 17.059], [7.857, 2.332, 13.336], [4.534, 7.87, 15.742], [5.334, 6.75, 14.621], [9.481, 1.184, 16.835], [2.278, 9.71, 17.922], [6.702, 4.674, 14.094], [6.916, 8.811, 12.972], [9.586, 2.834, 13.245], [9.168, 8.189, 15.128], [4.913, 0.496, 14.843], [7.226, 1.752, 18.335], [0.446, 0.895, 15.689], [8.478, 4.94, 17.684], [10.464, 5.625, 13.12], [5.565, 2.444, 14.742], [8.818, 8.428, 17.258], [9.975, 4.239, 14.428], [5.962, 5.242, 16.8]]}, "structure_after_r2SCAN": {"cell_angstrom": [10.5, 10.5, 29.0], "elements": "Si Si O O Si O Si O Si Si O O O O O O Si O O Si O O Si O O O O O Si O O O O Si O O Si Si O O Si O Si Si O O Si Si O O O O O O Si O O O O O O O Si O O Si O Si Si O O Si O O O O O O Hf O Hf O O O Hf O O O O O O O Hf O O Hf O O O Hf O Hf Hf Hf Hf O Hf O Hf Hf O Hf O O O O O Hf O O Hf Hf O O Hf Hf O O O O O O O O O Hf Hf O O O Hf O Hf Hf O O O Ga O O Ga O Ga Ga Sc Sc O Ga O Ga O O O O", "tags": "01010000111000011101111001001111111001100001110001010110001110011110111022211112211121111122122211112122122121122121211221212111121112221121111211111111111111111111", "positions_angstrom": [[4.026, 0.804, 6.198], [6.558, 2.736, 14.043], [7.85, 9.579, 5.352], [7.886, 6.839, 9.922], [6.425, 9.243, 6.11], [7.815, 1.216, 8.566], [9.622, 6.257, 6.028], [5.628, 2.714, 8.846], [4.793, 7.958, 10.786], [2.913, 2.425, 10.849], [1.508, 5.496, 12.114], [0.784, 2.546, 5.507], [5.471, 4.987, 5.559], [0.204, 5.222, 5.327], [9.85, 6.064, 7.646], [5.472, 7.66, 9.349], [6.925, 2.088, 9.582], [1.807, 9.7, 9.363], [6.724, 6.075, 7.62], [6.5, 6.436, 9.164], [10.13, 4.289, 9.468], [3.586, 3.79, 10.298], [9.183, 3.861, 10.668], [9.876, 7.841, 5.68], [8.093, 5.905, 5.518], [0.154, 9.261, 14.822], [2.8, 4.302, 5.447], [1.184, 4.244, 7.52], [6.067, 5.423, 14.801], [6.395, 0.988, 10.641], [1.446, 6.196, 9.491], [2.203, 1.815, 9.532], [5.57, 10.364, 12.864], [4.746, 4.048, 9.149], [5.719, 5.159, 9.785], [3.598, 0.368, 7.732], [8.024, 10.09, 8.476], [2.021, 6.514, 10.999], [5.799, 7.784, 12.012], [4.524, 2.376, 6.042], [1.084, 0.961, 5.811], [5.212, 10.276, 5.726], [9.383, 9.387, 5.922], [8.578, 8.13, 10.642], [9.835, 2.564, 11.365], [4.051, 1.488, 11.489], [1.238, 4.073, 5.908], [2.177, 0.593, 8.52], [4.113, 4.438, 7.699], [-0.072, 1.238, 13.633], [6.049, 7.687, 5.711], [3.582, 6.87, 10.908], [2.629, 0.649, 5.33], [8.002, 9.486, 9.958], [5.136, 0.318, 11.359], [6.734, 9.429, 7.712], [9.28, 9.691, 7.527], [1.032, 0.646, 7.398], [7.734, 3.358, 10.136], [1.829, 2.338, 12.064], [1.592, 8.096, 11.654], [10.432, 10.447, 5.229], [4.257, 4.004, 6.142], [10.139, 8.237, 10.167], [1.091, 0.356, 17.008], [0.877, 9.186, 10.572], [9.082, 5.046, 11.766], [0.467, 5.274, 8.54], [1.147, 0.94, 12.568], [8.433, 8.305, 12.256], [0.488, -0.016, 11.434], [6.55, 6.152, 6.025], [4.931, 9.357, 22.591], [7.396, 7.938, 21.249], [2.381, 9.48, 22.705], [9.32, 2.734, 18.264], [2.72, 4.326, 17.103], [-0.407, 0.883, 20.628], [1.61, 8.3, 13.931], [9.904, 9.508, 22.748], [9.232, 0.934, 22.395], [4.387, 9.548, 10.681], [-0.387, 7.814, 20.685], [3.511, 9.394, 17.903], [8.999, 4.271, 22.262], [-0.011, 4.843, 16.852], [7.524, 9.158, 14.672], [4.38, 2.762, 18.073], [7.243, 2.69, 15.55], [-0.33, 4.299, 20.623], [2.492, 6.138, 22.632], [7.42, 4.086, 21.078], [5.489, 1.9, 16.591], [-0.004, 2.597, 22.541], [7.865, 5.964, 22.722], [6.152, 9.542, 21.022], [5.623, -0.004, 15.919], [2.362, 6.886, 15.381], [0.692, 7.914, 17.161], [1.622, 6.015, 17.058], [4.96, 0.882, 20.786], [4.712, 8.028, 18.512], [3.635, 7.82, 22.143], [1.325, 2.593, 21.016], [7.241, -0.539, 17.006], [2.148, 7.847, 20.729], [1.037, 9.544, 21.098], [7.46, 6.245, 15.133], [3.687, 0.634, 22.396], [-0.418, 0.913, 18.452], [8.507, 6.432, 18.966], [9.058, 7.613, 22.3], [-0.195, 6.023, 22.604], [3.33, 6.466, 18.207], [2.226, 4.385, 20.788], [6.307, 9.215, 18.84], [5.213, 1.324, 23.403], [4.447, 4.73, 18.341], [0.037, 6.865, 13.949], [8.083, 2.543, 23.104], [6.361, 5.912, 21.205], [9.582, 4.722, 18.687], [7.471, 0.454, 21.674], [3.448, 1.33, 16.04], [3.755, 4.521, 22.297], [2.247, 2.372, 17.158], [4.831, 7.876, 20.529], [0.755, 9.554, 19.124], [0.662, 6.083, 18.979], [2.912, 2.598, 22.466], [8.827, 9.834, 18.592], [5.943, 6.111, 18.881], [4.763, 4.626, 20.502], [4.984, 6.35, 22.579], [2.165, 0.729, 20.874], [1.119, 6.048, 21.034], [9.182, 3.189, 16.16], [3.501, 8.89, 14.572], [5.444, 3.876, 23.083], [2.178, 10.511, 13.406], [9.73, 8.055, 18.582], [1.283, 2.242, 18.94], [7.192, 6.334, 17.25], [6.273, 2.391, 22.164], [0.612, 2.451, 15.958], [5.552, 7.684, 16.678], [7.51, 1.956, 13.044], [4.214, 7.447, 15.382], [4.906, 6.32, 14.199], [9.058, 0.839, 16.403], [1.808, 9.307, 17.606], [6.397, 4.3, 13.703], [6.804, 8.936, 13.006], [9.207, 2.522, 13.026], [8.929, 7.834, 14.804], [4.128, 0.308, 14.41], [6.832, 1.189, 17.809], [0.098, 0.559, 15.387], [8.068, 4.564, 17.269], [10.366, 5.296, 13.022], [5.112, 2.153, 14.393], [8.466, 7.963, 16.877], [9.627, 3.922, 14.197], [5.591, 4.959, 16.395]]}, "run_times": ["melt and quench of 2 cells with the learned potential PET-MAD, 64 runs (164 atoms): 2,055 to 5,384 s each on 4 vCPUs (AMD EPYC, Intel Xeon).", "r²SCAN relaxation, 128 runs (164 atoms): 103 to 858 s each on 16 vCPUs (AMD EPYC, Intel Xeon).", "HSE06 single point, 4 runs (164 atoms): 388 to 704 s each on 16 vCPUs (AMD EPYC, Intel Xeon)."]}